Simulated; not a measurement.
{"formula": "CaB3O3(OH)5·4H2O", "space_group": "P2_1/c", "property": "the elastic constants, and the bulk, shear and Young's moduli", "method": {"name": "small strains, starting from the crystal as relaxed in rVV10", "program": "VASP 6.6.1", "run_in": "rVV10", "as_run": ["VASP strained the relaxed crystal, in rVV10."], "in_general": "The cell is strained slightly along each independent direction, its atoms are relaxed, and the elastic constants are read from the stresses, in the ground state's own method and magnetic order. The moduli are Hill's means for a dense polycrystal at 0 K. They say how a perfect crystal gives at first, and nothing of when it yields or breaks. Our DFT code, VASP or ABINIT gives the forces and stresses, and our own scripts fit the constants to them. Outside our DFT code they also relax the atoms, and they correct VASP's stress for its cutoff.", "caveats": ["The moduli of chains, molecules or separate atoms can depend strongly on how dispersion forces are treated. In our tests on seven such crystals, rVV10 multiplied r²SCAN's bulk modulus by 1.0 to 2.1, most in a noble gas and least in those with hydrogen bonds."]}, "notes": ["VASP strained the relaxed crystal, in rVV10.", "The moduli of chains, molecules or separate atoms can depend strongly on how dispersion forces are treated. In our tests on seven such crystals, rVV10 multiplied r²SCAN's bulk modulus by 1.0 to 2.1, most in a noble gas and least in those with hydrogen bonds."], "structure": {"cell": {"a": 8.384, "b": 11.423, "c": 10.932, "beta": 113.27}, "sites": [["Ca", "4e", 0.1419, 0.1426, 0.0199], ["H", "4e", 0.0374, 0.7022, 0.7972], ["H", "4e", 0.1995, 0.7205, 0.0259], ["H", "4e", 0.1978, 0.0469, 0.4221], ["H", "4e", 0.1685, 0.0998, 0.5923], ["H", "4e", 0.2866, 0.1028, 0.2908], ["H", "4e", 0.3355, 0.5966, 0.6507], ["H", "4e", 0.3496, 0.5904, 0.8483], ["H", "4e", 0.3503, 0.1436, 0.5944], ["H", "4e", 0.3856, 0.0805, 0.8978], ["H", "4e", 0.3719, 0.7239, 0.8304], ["H", "4e", 0.3431, 0.2362, 0.3105], ["H", "4e", 0.4472, 0.6361, 0.1934], ["H", "4e", 0.5017, 0.6525, 0.4824], ["B", "4e", 0.0142, 0.5271, 0.7511], ["B", "4e", 0.188, 0.6096, 0.4441], ["B", "4e", 0.2385, 0.5816, 0.23], ["O", "4e", 0.0006, 0.6527, 0.717], ["O", "4e", 0.0355, 0.5349, 0.3773], ["O", "4e", 0.1029, -0.0048, 0.68], ["O", "4e", 0.117, 0.7237, 0.4637], ["O", "4e", 0.1951, 0.4972, 0.8431], ["O", "4e", 0.2219, 0.1509, 0.5449], ["O", "4e", 0.2924, 0.6273, 0.3576], ["O", "4e", 0.324, 0.6096, 0.1483], ["O", "4e", 0.3008, 0.5503, 0.5681], ["O", "4e", 0.3376, 0.1676, 0.2535], ["O", "4e", 0.383, 0.1545, 0.9418], ["O", "4e", 0.4244, 0.6479, 0.8255]], "relaxed_in": "rVV10", "starting_structure": "one from the Crystallography Open Database (Clark, Acta Crystallographica, 1959, doi:10.1107/S0365110X59000457), to which we added H by geometry"}, "values": {"bulk_modulus_in_GPa": 37, "shear_modulus_in_GPa": 16, "Young's_modulus_in_GPa": 41}, "notes_on_the_results": {"notes": ["Elastic constants in GPa (atoms relaxed under strains of about 1%, x along a and y in the plane of a and b): C₁₁ = 65.5, C₁₂ = 23.5, C₁₃ = 22.3, C₂₂ = 53.8, C₂₃ = 32.5, C₃₃ = 55.1, C₄₄ = 26.0, C₅₅ = 10.9, C₆₆ = 15.5, C₁₅ = 1.7, C₂₅ = 0.8, C₃₅ = −2.7, C₄₆ = −1.7.", "A polycrystal, by Hill's mean: bulk modulus 36.8 GPa, shear modulus 15.8 GPa, Young's modulus 41.5 GPa, Poisson's ratio 0.31."]}, "run_times": {"this_calculation": ["The learned potential PET-OMat, finite-difference Hessian to precondition DFT's relaxation, 9 runs (116 atoms): 47 to 98 s each on 4 vCPUs, summing to 11 min.", "VASP, rVV10 relaxation in a fixed cell for the elastic constants, 9 runs (116 atoms, 24 k-points): from 38 min (2 steps) to 1.9 h (6 steps) on 32 vCPUs, summing to 11 h.", "Together these used 341 vCPU-hours."]}}